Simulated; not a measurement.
{"formula": "CsScGeS4", "space_group": "P2_1/m", "property": "orbital make-up of the electronic states", "method": {"name": "r²SCAN+rVV10, with Löwdin's projections of the states", "program": "our DFT code", "known_error": "In our tests on 61 crystals, our DFT code and VASP agreed within 0.05 eV on a centre and 1 point on a share nine times in ten, but another choice of orbitals often changes a share by 10 to 60% of itself, and typically moves a centre by 0.1 eV, or by 0.3 for an early metal's d and 0.7 for a metal's p."}, "notes": ["Our DFT code projects the states on free atoms' orbitals, made orthogonal by Löwdin's method, and our own script averages over energy, so counts and shares are approximate.", "A shell's centre is the mean energy of the middle 80% of its filled states, over all its element's atoms, and its marks are the means around their 10% and 90% points. Its count includes its share of the bonds, so a formally empty shell has one too.", "Energies are from the valence-band top, and states are counted down to −17 eV. A shell may have gaps between its marks, so its centre is a mean and needn't be a level. Weight in a distant band can pull a mark far out, and the centre too.", "The shares of the highest filled and the lowest empty state are means over any states that are degenerate with them. Those within 0.3 eV can differ, since a flatter band nearby can outweigh that state.", "The rest of the states lies in shells that aren't named, such as most elements' outer s, or in no orbital, as between the atoms. Most metals' empty p shells aren't projected on, so their neighbours' counts and shares take in part of that weight.", "The empty d shell of Cs isn't projected on, so the other atoms' shares take in part of that weight.", "The d shell of Sc is wide enough to take in part of the neighbours' states, so its weight in the filled states can be too high.", "These states are calculated without spin–orbit coupling, which would split Cs 5p.", "The remaining notes are on the crystal's structure and ground state.", "The gap in r²SCAN+rVV10 is typically 20 to 30% too narrow, by our tests."], "structure": {"cell": {"a": 6.197, "b": 6.672, "c": 9.29, "beta": 109.74}, "sites": [["Cs", "2e", 0.2533, 0.25, 0.4466], ["Sc", "2e", 0.2832, 0.25, 0.9548], ["Ge", "2e", 0.7272, 0.25, 0.8464], ["S", "2e", 0.9282, 0.25, 0.694], ["S", "2e", 0.9727, 0.25, 0.0776], ["S", "4f", 0.4815, -0.0037, 0.8149]], "relaxed_in": "r²SCAN+rVV10", "starting_structure": "a calculated one from the Alexandria database"}, "values": {"filled_shells": {"Cs 5p": {"electrons_per_atom": 6.0, "centre_eV": -7.92, "lower_mark_eV": -8.1, "upper_mark_eV": -7.4}, "Sc 3d": {"electrons_per_atom": 1.5, "centre_eV": null, "lower_mark_eV": null, "upper_mark_eV": -1.0}, "Ge 4s": {"electrons_per_atom": 1.2, "centre_eV": -10.2, "lower_mark_eV": -14.1, "upper_mark_eV": -6.7}, "Ge 4p": {"electrons_per_atom": 2.2, "centre_eV": null, "lower_mark_eV": null, "upper_mark_eV": -2.9}, "S 3p": {"electrons_per_atom": 4.7, "centre_eV": -2.18, "lower_mark_eV": -4.8, "upper_mark_eV": -0.8}}, "shares_within_0.3_eV_of_the_valence_band_top_percent": {"S 3p": 96, "Sc 3d": 2, "the rest": 2}, "shares_within_0.3_eV_of_the_conduction_band_bottom_percent": {"Sc 3d": 61, "S 3p": 16, "Ge 4s": 14, "Ge 4p": 1, "the rest": 7}, "shares_of_the_highest_filled_state_percent": {"S 3p": 98, "Sc 3d": 1, "the rest": 1}, "shares_of_the_lowest_empty_state_percent": {"Sc 3d": 62, "S 3p": 17, "Ge 4s": 12, "Ge 4p": 2, "the rest": 7}}, "ground_state": {"method": "r²SCAN+rVV10", "program": "our DFT code", "energy_above_hull_meV_per_atom": 36, "magnetic_order": "none"}, "notes_on_the_results": {"notes": ["Part of Sc 3d lies far down, among the s bands, which pull its lower mark down to −9.1 eV, and can pull its centre too, which comes out at −2.50 eV, so neither is given as a value.", "Part of Ge 4p lies far down, among the s bands, which pull its lower mark down to −12.4 eV, and can pull its centre too, which comes out at −6.61 eV, so neither is given as a value.", "The highest energy at which Cs 5p holds most of the states is −7.69 eV, and the next band begins 0.40 eV above that."]}, "run_times": {"this_property": ["Our DFT code, r²SCAN+rVV10 single point with density of states (14 atoms, 60 k-points, 630-point k-mesh for the density of states): 50 s on 16 vCPUs (Intel Xeon)."]}}